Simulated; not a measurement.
{"formula": "Cs2MnS2", "space_group": "Ibam", "property": "altermagnetism and spin splitting", "method": {"name": "r²SCAN+rVV10", "program": "dft", "known_error": "Its classing of a given order agreed with a second analysis for all 137 antiferromagnets in our tests, so it is as sure as the calculated order and structure."}, "notes": ["These values belong to the calculated collinear order, which may well not be the real one, and another order would have others.", "The remaining notes are on the crystal's structure and ground state.", "Without a U, the gap in r²SCAN+rVV10 of a compound with moments on an open d shell can be several times too narrow.", "r²SCAN+rVV10 can choose the wrong magnetic order, or give one to a crystal that really has none."], "structure": {"cell": {"a": 7.318, "b": 13.806, "c": 6.317}, "sites": [["Cs", "8j", 0.1588, 0.3492, 0], ["Mn", "4a", 0, 0, 0.25], ["S", "8j", 0.1763, 0.0945, 0]], "relaxed_in": "r²SCAN+rVV10", "starting_structure": "a calculated one from the Materials Project"}, "values": {"is_altermagnet": false, "largest_spin_moment_within_a_sphere_μB": 4.08}, "ground_state": {"method": "r²SCAN+rVV10", "program": "dft", "energy_above_hull_meV_per_atom": 0, "magnetic_order": "antiferromagnetic"}, "notes_on_the_results": {"notes": ["In the calculated order, spins are opposed in all of the Mn–Mn pairs at 3.16 Å. The real crystal's pattern can be another.", "It isn't an altermagnet, since an inversion takes one spin's atoms to the other's, which makes the two spins' bands the same at every k-point. None of the orders that were searched is one."]}}